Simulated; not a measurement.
{"formula": "CaHfZn2", "space_group": "P4/mmm", "property": "relaxed structure and formation energy", "method": {"name": "r²SCAN", "program": "dft", "known_error": "On alloys and other crystals with few anions or none in our tests, it missed measured formation enthalpies by 0.05 eV per atom and volumes by 1.5% on average. Its competing phases and elements may have used any of our builds. Put on one zero, their energies agreed within 0.13 meV per atom in nine of ten, but about one magnetic run in fifty ended in another state."}, "notes": ["A learned potential took the relaxation's first steps, and DFT finished it. No distortion of lower symmetry was looked for, except any that an order of spins or orbitals brings, so the crystal may be unstable against one.", "The values with spin–orbit coupling rest on a further run, with no atom moved. All the others leave it out.", "The hull is built from a list of measured and predicted phases of these elements, in the same method. Most of those were relaxed by a learned potential and then loosely by DFT, which in a few left the potential's cell as it was.", "In our tests the cohesive energies of 22 transition metals missed by 0.4 eV per atom on average, and a compound carries its elements' errors in proportion.", "The states at the Fermi level are averaged over about 0.1 eV.", "The formation energy is relative to fcc Ca, hcp Hf and hcp Zn.", "Our list of phases has no other structure of this formula, so none was compared."], "values": {"formation_energy_eV_per_atom": -0.194, "energy_above_hull_meV_per_atom": 63, "cohesive_energy_eV_per_atom": 3.04, "band_gap_eV": 0.0, "states_at_fermi_level_per_eV_per_atom": 0.38, "unenhanced_sommerfeld_coefficient_mJ_per_K2_per_mol_of_atoms": 0.89, "density_g_per_cm3": 7.11, "volume_Å3_per_atom": 20.41, "magnetic_order": "none", "formation_energy_with_spin_orbit_eV_per_atom": -0.194, "band_gap_with_spin_orbit_eV": 0.0, "states_at_fermi_level_with_spin_orbit_per_eV_per_atom": 0.38, "dimensions_of_bonding": 3, "is_polar": false, "nearest_neighbours_Å": {"Hf–Zn": 2.83, "Ca–Zn": 3.15}, "neighbours": {"Ca": "8 Zn at 3.15 Å, 4 Ca at 3.42 Å and 2 Hf at 3.50 Å", "Hf": "8 Zn at 2.83 Å, 4 Hf at 3.42 Å and 2 Ca at 3.50 Å", "Zn": "4 Hf at 2.83 Å, 1 Zn at 2.95 Å and 4 Ca at 3.15 Å"}, "lowest_mixture_of_other_formulas": [{"formula": "CaZn2", "space_group": "Imma", "share_of_atoms": 0.375, "formation_energy_eV_per_atom": -0.318, "structure_is_from": "the Materials Project"}, {"formula": "Hf2Zn", "space_group": "I4/mmm", "share_of_atoms": 0.375, "formation_energy_eV_per_atom": -0.202, "structure_is_from": "the Materials Project"}, {"formula": "CaZn", "space_group": "Pnma", "share_of_atoms": 0.25, "formation_energy_eV_per_atom": -0.252, "structure_is_by_analogy": true}], "energy_above_that_mixture_meV_per_atom": 63}, "structure": {"cell": {"a": 3.416, "c": 6.997}, "sites": [["Ca", "1a", 0, 0, 0], ["Hf", "1b", 0, 0, 0.5], ["Zn", "2h", 0.5, 0.5, 0.2896]], "relaxed_in": "r²SCAN", "before_relaxation": {"source": "a calculated one from the Alexandria database", "space_group": "P4/mmm", "cell": {"a": 3.415, "c": 7.148}, "sites": [["Ca", "1a", 0, 0, 0], ["Hf", "1b", 0, 0, 0.5], ["Zn", "2h", 0.5, 0.5, 0.2858]]}}, "notes_on_the_results": {"notes": ["No lower state came from starting with parallel or opposed spins."]}, "run_times": {"relaxation_and_ground_state": ["The learned potential PET-MAD, first guess at the structure, which DFT may not use (4 atoms): 10 s on 4 vCPUs (Intel Xeon).", "r²SCAN single point, 10 runs: from 5 s (4 atoms, 384 k-points, light settings) to 24 s (8 atoms, 192 k-points, spin-polarised, light settings) on 4 vCPUs (Intel Xeon), summing to 2.2 min.", "r²SCAN relaxation (4 atoms, 486 k-points, 5 steps): 14 s on 4 vCPUs (Intel Xeon).", "r²SCAN relaxation (4 atoms, 2,560 k-points, 5 steps): 10 s on 16 vCPUs (AMD EPYC).", "r²SCAN single point with band energies (4 atoms, 512 k-points, bands at 256 k-points): 24 s on 4 vCPUs (Intel Xeon).", "r²SCAN single point with density of states (4 atoms, 1,728 k-points): 26 s on 4 vCPUs (Intel Xeon).", "r²SCAN+SOC single point with density of states (4 atoms, 1,728 k-points): 17 s on 16 vCPUs (AMD EPYC).", "Together these used 21 vCPU-minutes."]}}